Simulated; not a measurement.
{"fragment": "CH3N(CH3)CH2C(CH3)O", "formula": "C5H11NO", "face": "δ-Ni₂Si(100)", "about": "Part of a network of reactions for the thermal atomic layer deposition of Ni2Si on itself. The slab was cut from the crystal at rev-vdW-DF2's lattice (a = 5.016, b = 3.715, c = 7.040 Å), and is 6.9 Å thick, with its lowest 44% of atoms held and Ni outermost. In rev-vdW-DF2 it had the lowest surface energy, by only 1 to 3%, of 57 endings of 9 low-index faces that aren't polar, each in its smallest cell, at chemical potentials midway between those of the film's equilibria with its two neighbouring solids. In rev-vdW-DF2's tests of this slab with Cl, CO and an adatom, a finer k-mesh than the energies' moved an energy of adsorption by up to 0.007 eV (0.5%), a wider cell (where the site was the same) by 0.009 eV (0.7%), and more held layers by 0.07 eV (5.0%), where the percentages are of those energies' mean size. The film is taken to be this form of the crystal, though it may grow in another, or be amorphous.", "method": "Plane-wave PAW DFT. rev-vdW-DF2 made the structures and vibrations, from starts that learned potentials proposed, and r²SCAN+rVV10, optB88-vdW and RPBE are single points on those structures. optB88-vdW is close kin to rev-vdW-DF2, so their agreement shows little, and RPBE has no dispersion, so it binds large fragments too weakly. A star marks what is adsorbed. Each fragment is alone in its cell on a clean face, where a film that grows is crowded and rough. Energies are electronic, with no zero-point energy unless they say so. The slab is Ni48Si24, with its lowest 32 atoms held, in a cell of 1.05 nm² by 25 Å, with a dipole correction. Its k-mesh is 2×2 shifted for structures and 3×3 for energies, which are extrapolated from a Gaussian smearing of 0.2 eV. Each energy had a search for lower electronic states. rev-vdW-DF2's also tested for a magnet, and the other methods have spin only where it found one. Free molecules and solids were relaxed in rev-vdW-DF2 too, in cells and meshes of their own, and each method has one cutoff for them and the slab. Atoms count as bonded within 1.22 times the sum of their covalent radii plus 0.1 Å, and hollows of different stacking aren't told apart. Wavenumbers are with the slab held still, so by the reduced mass the stretch of a bond to one of its atoms is too low, by up to about half where that atom is much the lighter.", "search": "The learned potential PET-MAD relaxed 112 starts, which were made by docking it at random sites. It then tried 96 changes to the lowest. Another learned potential relaxed 144 more starts. DFT relaxed 5 of the proposed structures.", "known_errors": ["Against 9 binding energies of H, O and small molecules on Ru, Rh and Ir, derived from measurements, the mean absolute error was 0.33 eV (29% of the mean size) in rev-vdW-DF2, 0.49 (43%) in r²SCAN+rVV10, 0.33 (29%) in optB88-vdW and 0.29 (25%) in RPBE. In rev-vdW-DF2, all of them were too strong. RPBE's error is mostly that of NH₃ and two alkanes, which it binds too weakly or not at all. In rev-vdW-DF2, 7 differences between them of over 0.2 eV (0.61 on average) were 25% off, and 100% had the right sign. So rev-vdW-DF2 missed our pass mark (0.2 eV and 25%, with differences under 50% off and 85% right in sign). Trends between faces are barely tested. No measured case had a halogen, a precursor or a large ligand, or was on Mo or a compound.", "A random 75 early fragments were searched again, about three times as hard and from another seed. In rev-vdW-DF2 that found a state over 0.1 eV lower (3% of a mean formation energy) in 6 of them, by at most 0.8 eV. The larger ones among them had had about 50 to 65 starts on PET-MAD, where later ones have 112."], "adsorption_energy_eV": {"reaction": "CH3N(CH3)CH2C(CH3)O(g) → CH3N(CH3)CH2C(CH3)O*", "rev-vdW-DF2": -2.02, "r²SCAN+rVV10": -2.35, "optB88-vdW": -2.06, "RPBE": -0.53, "range": "1.82 eV, 105% of their mean size (0.33 eV without RPBE)", "signs": "agree"}, "formation_energy_eV": {"reaction": "5 CH4(g) + H2O(g) + NH3(g) → CH3N(CH3)CH2C(CH3)O* + 7 H2(g)", "rev-vdW-DF2": 3.4, "r²SCAN+rVV10": 3.76, "optB88-vdW": 3.28, "RPBE": 5.84, "range": "2.56 eV, 63% of their mean size (0.48 eV without RPBE)", "signs": "agree"}, "desorption": {"about": "Whole, by detailed balance with an ideal gas, assuming that every collision sticks with no barrier, on 15 sites a nm². It may react sooner. The adsorbate's atoms vibrate harmonically on a rigid slab, with imaginary modes and those under 50 cm⁻¹ raised to that, which understates the entropy of what is loosely bound.", "°C": [200, 300, 400], "rev-vdW-DF2_zero_point_change_on_adsorbing_eV": 0.08, "free_energy_of_adsorption_at_10_Pa_eV": {"rev-vdW-DF2": [-0.43, -0.11, 0.2], "r²SCAN+rVV10": [-0.76, -0.44, -0.13], "optB88-vdW": [-0.47, -0.15, 0.16]}, "log10_rate_constant_per_s": {"rev-vdW-DF2": [-0.7, 2.9, 5.3], "r²SCAN+rVV10": [-4.2, 0.0, 2.9], "optB88-vdW": [-1.1, 2.5, 5.0], "range": [3.5, 2.9, 2.4]}, "unbound_at_this_structure_or_too_weakly_bound_for_a_rate_in": ["RPBE"]}, "in_rev-vdW-DF2": {"bonded": "C to 1 Ni; O to 1 Ni; N to 1 Ni", "bonds_to_the_slab_Å": {"C5–Ni(s)": [2.1], "O6–Ni(s)": [1.92], "N10–Ni(s)": [2.04]}, "own_bonds_Å": {"C1–C5": 1.52, "C5–O6": 1.29, "C5–C7": 1.53, "C7–N10": 1.49, "N10–C11": 1.49, "N10–C15": 1.49}, "bader_charge_e": -0.23, "bader_charges_e": {"C1": 0.0, "C5": 0.67, "O6": -1.06, "C7": 0.28, "N10": -0.91, "C11": 0.28, "C15": 0.28}, "work_function_eV": {"clean": 4.95, "with_it": 3.97}, "d_band_centre_of_the_bonded_atoms_when_clean_eV": -1.34, "largest_move_of_a_slab_atom_Å": 0.24, "wavenumbers_cm-1": "65 67 87 168 187 192 212 228 246 279 318 336 343 354 449 465 508 565 800 839 892 928 972 997 1011 1085 1109 1141 1158 1216 1277 1327 1342 1385 1388 1396 1416 1420 1423 1431 1437 1444 1455 2822 2890 2896 2909 2964 2983 2999 3013 3032 3038 3081", "poses_and_their_eV_above_it_on_the_structures_mesh": [["C to 1 Ni; O to 1 Ni; N to 1 Ni", 0.0], ["C to 1 Ni; O to 1 Ni; N to 1 Ni", 0.04], ["C to 1 Ni; O to 1 Ni; N to 1 Ni", 0.08], ["O to 1 Ni; N to 1 Ni", 0.17]], "structure_Å": "C1 0.00 0.00 2.56; H2 -0.57 0.86 2.19; H3 0.03 0.05 3.67; H4 -0.52 -0.93 2.27; C5 1.43 0.05 2.04; O6 2.02 1.20 1.99; C7 2.19 -1.24 2.35; H8 2.07 -1.38 3.45; H9 1.66 -2.08 1.88; N10 3.64 -1.39 2.05; C11 4.06 -2.70 2.63; H12 3.47 -3.51 2.17; H13 5.12 -2.86 2.41; H14 3.90 -2.70 3.72; C15 4.43 -0.33 2.73; H16 4.18 0.65 2.32; H17 4.22 -0.34 3.82; H18 5.50 -0.53 2.57; Ni(s) 1.60 0.92 0.13; Ni(s) 4.10 -1.47 0.07"}, "run_times": ["a search for a fragment's poses with the learned potential PET-MAD (90 atoms): 588 s on 16 vCPUs (Intel Xeon).", "relaxations with a learned potential, and not DFT (90 atoms): 29 s on one shared H100.", "rev-vdW-DF2 relaxation of a slab, 6 runs (72 to 90 atoms): 23 to 245 s each on 16 vCPUs (AMD EPYC, Intel Xeon).", "rev-vdW-DF2 single point on a slab, with a search for lower electronic states, 3 runs (72 to 90 atoms): 17 to 1,098 s each on 16 vCPUs (AMD EPYC, Intel Xeon).", "r²SCAN+rVV10 single point on a slab, with a search for lower electronic states, 2 runs (72 to 90 atoms): 100 to 221 s each on 16 vCPUs (AMD EPYC, Intel Xeon).", "optB88-vdW single point on a slab, with a search for lower electronic states, 2 runs (72 to 90 atoms): 37 to 51 s each on 16 vCPUs (AMD EPYC).", "RPBE single point on a slab, with a search for lower electronic states, 2 runs (72 to 90 atoms): 30 to 67 s each on 16 vCPUs (AMD EPYC, Intel Xeon).", "rev-vdW-DF2 force constants of an adsorbate by finite differences in the DFT code, 3 runs (90 atoms): 620 to 4,102 s each on 16 vCPUs (AMD EPYC, Intel Xeon)."]}